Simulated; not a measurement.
{"formula": "UMoO5", "space_group": "Pcca", "property": "lattice thermal conductivity", "of": {"temperature_K": 600}, "method": {"name": "the phonons' Boltzmann equation with three-phonon, four-phonon and isotope scattering but none by spins, and wave-like tunnelling between branches, on forces from r²SCAN+U", "program": "The DFT code, phono3py 4.13 and FourPhonon 1.3, with our own scripts for the force constants"}, "notes": ["The conductivity is a mean over directions, for the perfect lattice as it is at 0 K, whether or not that survives to this temperature.", "The strongest bonds set the cubic forces' share, which says little of a loosely held atom.", "The carriers' medians are weighted by the heat that each mode carries, and that of the free path needn't be the product of the other two. These medians follow whichever modes still carry the heat, so more scattering can raise them.", "Branches are counted from the lowest at each wavevector.", "The phonons' mesh has 231 wavevectors, and a listed mode's share of the heat is that of all its equivalent wavevectors together. The modes nearest Γ also stand for the longer waves that the mesh misses, so their shares, and those of the lowest frequencies, depend on the mesh.", "Tunnelling between branches is in the conductivity, and is left out of the shares of the heat and of the medians.", "The heat capacity and the diffusivity too are the vibrations' alone.", "Wavevectors q are in the reciprocal axes of the conventional cell.", "The vibrations are calculated without spin–orbit coupling, which can shift them with such heavy atoms.", "The remaining notes are on the crystal's structure and ground state.", "The ground state's moments on uranium are the spins alone, without the orbital moments that spin–orbit coupling brings. The real moments on uranium, and their order, may be quite different, or they may vanish.", "The gap in r²SCAN+U may be too narrow, but a U on Mo or W can also open a gap in a crystal that is really a metal.", "r²SCAN+U can choose the wrong magnetic order, or give one to a crystal that really has none."], "caution": "Some of these results are doubtful; see the notes after them.", "structure": {"cell": {"a": 7.376, "b": 4.138, "c": 12.831}, "sites": [["U", "4d", 0.25, 0, 0.0216], ["Mo", "4c", 0, 0.1086, 0.25], ["O", "4c", 0, 0.518, 0.25], ["O", "4d", 0.25, 0, 0.2089], ["O", "4e", 0.25, 0.5, 0.0246], ["O", "8f", 0.0418, 0.011, 0.4005]], "relaxed_in": "r²SCAN+U (U = 1 eV on uranium and 2.7 eV on Mo)", "starting_structure": "a measured one from the Crystallography Open Database"}, "values": {"conductivity_W_per_m_K": 3.7, "conductivity_by_axis_W_per_m_K": {"a": 3.6, "b": 4.9, "c": 2.7}, "isotopically_pure_conductivity_W_per_m_K": 3.8, "conductivity_in_100_nm_grains_W_per_m_K": 3.1, "conductivity_by_axis_within_one_100_nm_grain_W_per_m_K": {"a": 2.9, "b": 4.3, "c": 2.1}, "frequency_below_which_heat_is_carried_in_100_nm_grains_cm-1": {"50%": 86, "90%": 485}, "percent_of_heat_by_the_lowest_three_branches_in_100_nm_grains": 35, "lattice_thermal_diffusivity_mm2_per_s": 1.4, "isochoric_heat_capacity_MJ_per_m3_K": 2.75, "heat_carriers": {"median_free_path_nm": 9.9, "median_speed_km_per_s": 2.7, "median_lifetime_ps": 2.9, "percent_of_heat_capacity_that_carries_half_the_heat": 1.7}, "frequency_below_which_heat_is_carried_cm-1": {"50%": 70, "90%": 393}, "percent_of_heat_by_frequency_cm-1": {"0 to 100": 66, "100 to 200": 17, "200 to 300": 4, "300 to 400": 3, "400 to 500": 2, "500 to 600": 1, "600 to 700": 2, "over 700": 5}, "percent_of_heat_by_branch": {"1": 24, "2": 13, "3": 8, "4": 3, "5": 8, "6": 3, "7 to 84": 41}, "modes_that_carry_the_most_heat": [{"branch": 1, "at": "q = (0, 1/11, 0)", "equivalent_wavevectors": 2, "frequency_cm-1": 17, "speed_km_per_s": 2.2, "lifetime_ps": 120, "percent_of_heat": 3.1}, {"branch": 1, "at": "q = (1/7, 0, 0)", "equivalent_wavevectors": 2, "frequency_cm-1": 15, "speed_km_per_s": 2.3, "lifetime_ps": 130, "percent_of_heat": 3.0}, {"branch": 1, "at": "q = (0, 0, 1/3)", "equivalent_wavevectors": 2, "frequency_cm-1": 18, "speed_km_per_s": 2.2, "lifetime_ps": 78, "percent_of_heat": 2.5}, {"branch": 1, "at": "q = (1/7, 0, 1/3)", "equivalent_wavevectors": 4, "frequency_cm-1": 24, "speed_km_per_s": 2.2, "lifetime_ps": 49, "percent_of_heat": 2.4}, {"branch": 5, "at": "q = (0, 0, 1/3)", "equivalent_wavevectors": 2, "frequency_cm-1": 57, "speed_km_per_s": 6.1, "lifetime_ps": 8.1, "percent_of_heat": 2.1}, {"branch": 2, "at": "q = (0, 1/11, 0)", "equivalent_wavevectors": 2, "frequency_cm-1": 18, "speed_km_per_s": 2.3, "lifetime_ps": 73, "percent_of_heat": 2.1}, {"branch": 1, "at": "q = (1/7, 1/11, 0)", "equivalent_wavevectors": 4, "frequency_cm-1": 25, "speed_km_per_s": 2.7, "lifetime_ps": 28, "percent_of_heat": 1.8}, {"branch": 3, "at": "q = (1/7, 0, 0)", "equivalent_wavevectors": 2, "frequency_cm-1": 41, "speed_km_per_s": 5.9, "lifetime_ps": 11, "percent_of_heat": 1.7}], "heat_capacity_weighted_anharmonic_linewidth_percent_of_frequency": 4.6, "cubic_forces_at_classical_thermal_displacements_percent_of_harmonic": 20, "four_phonon_percent_of_heat_carrying_phonons_scattering": 14, "tunnelling_percent_of_conductivity": 17}, "ground_state": {"method": "r²SCAN+U", "program": "dft", "energy_above_hull_meV_per_atom": 0, "magnetic_order": "antiferromagnetic"}, "notes_on_the_results": {"notes": ["The force constants were fitted to the forces in 24 randomly displaced supercells, with Born charges found by perturbation theory with PBEsol+U, on the crystal as relaxed in that, with a U of 4.38 eV on Mo and 4 eV on uranium.", "The forces are those of the antiferromagnetic state that was calculated, at 0 K. Its spins or orbitals then have less symmetry than the crystal, so the fit averages the force constants over their domains, and misses the harmonic forces by 0.2%. Heat that the spins carry is left out, and so is their scattering of phonons. That scattering would lower the lattice's part, above all where the spins are disordered. In our test at 300 K, MnF₂, MnO and MnTe, and NiO and Fe₂O₃ with a U, came out at 0.7 to 1.4 times their measured conductivities, but Cr₂O₃ at 3.4 times.", "The conductivity would be 20% higher without four-phonon scattering, and 1% lower in the relaxation-time approximation.", "Our own correction for the longest sound waves, which phono3py's mesh samples poorly, gives 10% of the conductivity.", "The grains' walls are taken to scatter every phonon. The conductivity in grains includes 0.65 W/(m K) of tunnelling, which was calculated again with the walls' scattering added to the modes' widths. The values by axis within one grain include tunnelling.", "Tunnelling isn't calculated again for the mean values without four-phonon scattering and with one isotope of each element, but is held at 0.65 W/(m K).", "By the fitted force constants, the lowest optical mode at Γ is 50 cm⁻¹, moving the atoms mostly along b, with 89% of its kinetic energy on U and 11% on O; and the lowest mode of the waves that double the cell, at q = (0, 0, 1/2), is 28 cm⁻¹, moving the atoms mostly along b, with 61% of its kinetic energy on U, 21% on Mo and 18% on O. Under 40 cm⁻¹ the fit can be off by tens of cm⁻¹, and can hide a weak instability. A mode can be low because its atoms are heavy, so these shares needn't show which atom is held most loosely.", "At 600 K its phonons are strongly damped. Heat then also shifts their frequencies, which is left out, and can change the value by a third or more.", "A separate calculation of its harmonic spectrum, by frozen waves, found no imaginary mode at its own wavevectors.", "The remaining notes are on the crystal's structure and ground state.", "In rougher runs, whose k-points may differ, another magnetic order lies only 0.2 meV per U or Mo atom below the one that is given, and has a gap in r²SCAN+U that is about 0.5 eV narrower.", "The ground state's band edges weren't searched for again with spin–orbit coupling, so its gap with that may be too wide."], "on_the_method": {"known_error": "In our test of r²SCAN near 300 K on 7 crystals with such strongly damped phonons, it was typically a factor of 1.4 from the measured value, and mostly too low. None of those was a metal or a magnet, or held hydrogen."}}, "run_times": {"this_property": ["Drawing of randomly displaced supercells: 6 s on 4 vCPUs (Intel Xeon).", "r²SCAN+U single point, 20 runs (spin-polarised): from 27 min (280 atoms, 2 k-points) to 2.5 h (280 atoms, 2×2×2 k-mesh) on 32 vCPUs, summing to 14 h.", "r²SCAN+U single point, 10 runs (spin-polarised): from 23 min (224 atoms, 2 k-points) to 84 min (224 atoms, 3 k-points) on 16 vCPUs (AMD EPYC), summing to 7.4 h.", "PBEsol+U single point, 3 runs (56 atoms, spin-polarised): from 51 s (18 k-points) to 4.0 min (75 k-points) on 16 vCPUs (AMD EPYC), summing to 6.3 min.", "PBEsol+U search for the lowest filling of the orbitals (56 atoms, 4 k-points, spin-polarised, light settings): 3.2 min on 4 vCPUs (AMD EPYC).", "PBEsol+U relaxation (56 atoms, 18 k-points, spin-polarised, 9 steps): 7.8 min on 16 vCPUs (AMD EPYC).", "PBEsol+U single point with band energies, 2 runs (56 atoms, 75 k-points, spin-polarised): 4.7 min (bands at 20 k-points) and 10 min (bands at 61 k-points) on 16 vCPUs (AMD EPYC).", "PBEsol+U DFPT permittivity and Born charges with their ground state (56 atoms, 24 k-points, 96-point k-mesh for the field's response in a reduced basis, spin-polarised): 18 min on 32 vCPUs (AMD EPYC).", "phono3py and FourPhonon, phonon Boltzmann transport with three-phonon scattering and randomly sampled four-phonon processes, after a fit of force constants to given forces (28 atoms, 231 three-phonon q-points): 7.2 min on 16 vCPUs (AMD EPYC).", "Together these used 579 vCPU-hours."]}}